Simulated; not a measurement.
{"formula": "Nb14WMo", "space_group": "Cmmm", "property": "plasma frequency and Fermi velocity", "method": {"name": "r²SCAN", "program": "The DFT code and BoltzTraP2 26.3.1", "known_error": "In our tests on 28 metals, its plasma frequencies missed the measured ones by 13% in the median and were mostly too high, most of all in the magnets Fe and FeSn, at 1.7 and 2.6 times the measured."}, "notes": ["BoltzTraP2 interpolated the bands from 6203 irreducible k-points. The sums over the Fermi surface are at 300 K, without spin–orbit coupling. The plasma frequency is Drude's, unscreened. All electrons are taken to have one mean free path λ, which isn't calculated. Correlations that make electrons heavier are left out."], "structure": {"cell": {"a": 6.551, "b": 9.289, "c": 9.305}, "sites": [["Nb", "2a", 0, 0, 0], ["Nb", "2b", 0.5, 0, 0], ["Nb", "4e", 0.25, 0.25, 0], ["Nb", "4f", 0.25, 0.25, 0.5], ["Nb", "8n", 0, 0.2511, 0.2488], ["Nb", "8o", 0.249, 0, 0.2599], ["W", "2c", 0.5, 0, 0.5], ["Mo", "2d", 0, 0, 0.5]], "relaxed_in": "r²SCAN", "starting_structure": "a calculated one from the Alexandria database"}, "values": {"plasma_frequency_eV": 6.49, "rms_fermi_velocity_1e5_m_per_s": 4.86, "resistivity_times_mean_free_path_1e-16_ohm_m2": 6.16, "lowest_plasma_frequency_eV": 5.6, "highest_plasma_frequency_eV": 7.66, "resistivity_times_mean_free_path_along_best_axis_1e-16_ohm_m2": 4.48, "resistivity_times_mean_free_path_along_worst_axis_1e-16_ohm_m2": 8.08}, "ground_state": {"method": "r²SCAN", "program": "dft", "energy_above_hull_meV_per_atom": 8, "magnetic_order": "none"}, "notes_on_the_results": {"notes": ["The plasma frequency is 7.66 eV along a, 6.03 along b and 5.60 along c, with a root mean square of 6.49. On their own k-mesh, these sums have 1.21 states per eV and atom at the Fermi level.", "The resistivity times λ is 4.48 × 10⁻¹⁶ Ω m² along a, 7.12 along b and 8.08 along c, with a harmonic mean of 6.16."]}, "run_times": {"this_property": ["r²SCAN single point with band energies, 21 runs (16 atoms, 144 k-points): from 14 s (bands at 55 k-points) to 62 s (bands at 776 k-points) on 16 vCPUs (AMD EPYC), summing to 16 min.", "BoltzTraP2, band interpolation and Boltzmann transport, 5 runs (16 atoms, 18 bands): from 7 s (55 irreducible k-points) to 43 s (2,316 irreducible k-points) on 4 vCPUs (AMD EPYC), summing to 85 s.", "BoltzTraP2, band interpolation and Boltzmann transport (16 atoms, 18 bands, 6,203 irreducible k-points): 2.4 min on 32 vCPUs (AMD EPYC).", "Together these used 5.6 vCPU-hours."]}}